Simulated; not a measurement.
{"formula": "Al2Sn2S5", "space_group": "Pna2_1", "property": "band gap under pressure", "method": {"name": "r²SCAN, from cells of slightly less and more volume with the shape and atoms relaxed, at 0 K", "program": "dft", "known_error": "In our tests of r²SCAN on nine mostly stiff crystals without moments, the gap's dE/d ln V was on average 1.0 eV from the measured one and its dE/dP 7 meV per GPa, though a soft crystal's error per GPa can be many times that."}, "notes": ["The slopes leave out spin–orbit coupling, which can change them.", "The remaining notes are on the crystal's structure and ground state.", "The gap in r²SCAN is typically 20 to 30% too narrow, by our tests."], "values": {"gap_slope_with_pressure_meV_per_GPa": -116, "gap_slope_with_log_volume_eV": 3.06, "least_direct_gap_slope_with_log_volume_eV": 3.57, "hydrostatic_bulk_modulus_GPa": 26.3}, "structure": {"cell": {"a": 12.573, "b": 6.327, "c": 10.958}, "sites": [["Al", "4a", 0.1815, 0.1502, 0], ["Al", "4a", 0.2321, 0.6463, 0.1668], ["Sn", "4a", 0.0157, 0.4496, 0.5245], ["Sn", "4a", 0.039, 0.0475, 0.298], ["S", "4a", 0.0084, 0.1409, 0.0586], ["S", "4a", 0.0634, 0.6456, 0.2419], ["S", "4a", 0.172, 0.986, 0.8151], ["S", "4a", 0.2133, 0.4847, 0.6381], ["S", "4a", 0.2269, 0.4893, 0.9837]], "relaxed_in": "r²SCAN", "starting_structure": "a guess, made by putting other elements into another crystal's structure, and relaxing or resizing it with learned potentials"}, "ground_state": {"method": "r²SCAN", "program": "dft", "energy_above_hull_meV_per_atom": 0, "band_gap_eV": 2.06, "band_gap_with_spin_orbit_eV": 2.01, "magnetic_order": "none"}, "notes_on_the_results": {"notes": ["With 2% less and more volume (steps of 0.02 in ln V), and the shape and atoms relaxed, the pressure changes by +0.56 and −0.50 GPa, which is a bulk modulus of 26.3 GPa. Each 1% of volume changes a by 0.33%, b by 0.39% and c by 0.28%.", "The r²SCAN gap changes by −63 meV when squeezed and by +59 meV when stretched, so dE/d ln V is 3.06 eV and dE/dP is −116.3 meV per GPa.", "The least direct gap changes by −71 meV when squeezed and by +71 meV when stretched, so its dE/d ln V is 3.57 eV and its dE/dP is −135.5 meV per GPa."]}, "run_times": {"this_property": ["r²SCAN relaxation in a fixed cell, 6 runs (36 atoms, 54 k-points): from 25 s (3 steps) to 2.1 min (7 steps) on 16 vCPUs, summing to 7.3 min.", "r²SCAN single point with band energies, 3 runs (36 atoms, 12 k-points, bands at 22 k-points): 11 to 35 s each on 16 vCPUs, summing to 58 s.", "Together these used 2.2 vCPU-hours."]}}